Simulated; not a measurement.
{"formula": "Ti3Au2", "space_group": "I4/mmm", "property": "magnetic ground state among collinear orders", "method": {"name": "r²SCAN", "program": "dft", "known_error": "On metals with no moment on V to Ni or in an f shell in our tests, it told rightly whether a magnet has a net moment or is an antiferromagnet in 4 of 7, gave moments to 7 of 18 that have no magnetic order, and made weak magnets' moments several times too large. Its competing phases and elements may have used any of our builds. Put on one zero, their energies agreed within 0.13 meV per atom in nine of ten, but about one magnetic run in fifty ended in another state."}, "notes": ["The moments are spins alone, and a site's is that within a sphere whose radius is about 0.4 of its atom's shortest bond.", "A label such as Ti1 counts that element's sites, in the structure's order.", "The values with spin–orbit coupling rest on a further run, with no atom moved and the spins started along c. All the others leave it out.", "r²SCAN can give a metal moments that are too large, or that the real one lacks, and can choose the wrong order."], "caution": "Some of these results are doubtful; see the notes after them.", "values": {"magnetic_order": "antiferromagnetic", "kind_of_order_is_decided_in_this_method": true, "net_moment_μB_per_formula_unit": 0.0, "site_moments_μB": {"Ti1": [1.34, -1.34]}, "with_spin_orbit": {"sizes_of_spin_moments_μB": {"Ti": {"from": 0.01, "to": 1.34}}}, "without_it_on_the_same_k_points": {"sizes_of_spin_moments_μB": {"Ti": {"from": 0.01, "to": 1.34}}}, "list_of_orders": [{"order": "the ground state's order (spins opposed in all of the Ti1–Ti1 pairs at 3.39 Å)", "energy_meV_per_magnetic_atom": -128}, {"order": "spins opposed in none of the Ti1–Ti1 pairs at 3.39 Å and all of the Ti2–Ti2 pairs at 4.96 Å (0.5 to 1.0 μB on Ti)", "energy_meV_per_magnetic_atom": -1.4}, {"order": "parallel spins (0.5 to 1.0 μB on Ti)", "energy_meV_per_magnetic_atom": 0}]}, "structure": {"cell": {"a": 3.363, "c": 15.207}, "sites": [["Ti", "2a", 0, 0, 0], ["Ti", "4e", 0, 0, 0.3935], ["Au", "4e", 0, 0, 0.1948]], "relaxed_in": "r²SCAN", "starting_structure": "a calculated one from the Open Quantum Materials Database"}, "ground_state": {"method": "r²SCAN", "program": "dft", "energy_above_hull_meV_per_atom": 66}, "notes_on_the_results": {"notes": ["By their coarse meshes of k-points, the list's energies can be several meV off.", "Spins are opposed in all of the Ti1–Ti1 pairs at 3.36 Å and in none at 4.76 Å. The spins form alternating (110) layers, 2.4 Å apart.", "This is the lowest state found from 11 collinear starts. The list's distances and energies, per magnetic atom, are from rougher runs with fewer k-points, on the structure relaxed from parallel spins. With the two compared states relaxed and with the full k-points, this state lies 162 meV per magnetic atom below parallel spins. The list leaves out further states, from +6.1 up. The atoms that count as magnetic here are 1/3 of the Ti."]}}